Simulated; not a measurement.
{"formula": "ErZn12", "space_group": "I4/mmm", "property": "surface energy and work function", "of": {"face": "(1 1 0)", "termination": "half a plane of Zn, with 2 Zn at 0.90 Å and 2 Zn at 1.75 Å beneath it as cut"}, "method": {"name": "r²SCAN on a slab", "program": "our DFT code", "known_error": "In our r²SCAN tests, work functions were 0.2 eV too low on average and up to 0.7 (37 faces of 16 crystals), and five elements' mean surface energies within 21% of measurement; compounds' are untested."}, "notes": ["The surface stress is rough: in our test on one face of a metal, it went from 0.8 to 1.9 N/m with the mesh and the thickness.", "The cut leaves half of one plane on each side, and a face that ends in a whole plane can have very different values.", "The cut breaks 57.1 Zn–Zn (2.54 to 3.13 Å) and 6.3 Er–Zn (3.34 Å) bonds per nm², for the two new faces together.", "The slab is bare and stoichiometric. A learned potential (PET-OMat) chose its cut and starting positions, from which r²SCAN relaxed it. A reconstruction may have been missed, and no other thickness was tried.", "The remaining notes are on the crystal's structure and ground state.", "Er is calculated as trivalent, with its 4f electrons held in the core, so their moment and levels are left out. Its PAW file is pslibrary's, regenerated with an added f projector that was set by agreement with VASP."], "structure": {"cell": {"a": 8.725, "c": 5.112}, "sites": [["Er", "2a", 0, 0, 0], ["Zn", "8f", 0.25, 0.25, 0.25], ["Zn", "8i", 0.354, 0, 0], ["Zn", "8j", 0.2831, 0.5, 0]], "relaxed_in": "r²SCAN", "starting_structure": "a measured one from the Crystallography Open Database", "slab": {"atoms": 52, "thickness_A": 12.3, "surface_cell": {"a": 5.11, "b": 12.34, "gamma": 90.0}}}, "values": {"surface_energy_J_per_m2": 1.31, "work_function_eV": 4.48, "tensile_surface_stress_averaged_over_directions_N_per_m": 2.0, "outer_atoms_move_out_from_slab_middle_A": {"Zn": -0.04}}, "ground_state": {"method": "r²SCAN", "program": "our DFT code", "energy_above_hull_meV_per_atom": 0, "magnetic_order_without_4f_moments": "none"}, "notes_on_the_results": {"notes": ["Another cut of this face gives 1.33 J/m², as the mean of its two sides.", "Another cut of this face gives 1.28 J/m², as the mean of its two sides.", "Another cut of this face gives 1.36 J/m², as the mean of its two sides."]}, "run_times": {"this_property": ["The learned potential PET-OMat, first guess at the structure, which DFT may not use (13 atoms): 9 s on 4 vCPUs (Intel Xeon).", "The learned potential PET-OMat, screening and relaxations of candidate slabs, 3 runs (at most 112 atoms): from 86 s (1 face) to 8.3 min (12 faces) on 16 vCPUs (AMD EPYC), summing to 11 min.", "Our DFT code, r²SCAN relaxation in a fixed cell, 2 runs (cell with vacuum, 5 steps): 6 s (39 atoms, 36 k-points) and 10 s (78 atoms, 20 k-points) on one H100 GPU.", "Our DFT code, r²SCAN relaxation in a fixed cell, 6 runs (cell with vacuum): from 58 s (26 atoms, 64 k-points, 4 steps) to 6.6 min (78 atoms, 18 k-points, 5 steps) on 16 vCPUs, summing to 15 min.", "Our DFT code, r²SCAN single point, 2 runs: 82 s (13 atoms, 1,215 k-points) and 5.3 min (39 atoms, 81 k-points, cell with vacuum) on 4 vCPUs (Intel Xeon 6975P-C).", "Our DFT code, r²SCAN single point, 12 runs: from 16 s (13 atoms, 11×11×11 k-mesh) to 5.8 min (78 atoms, 45 k-points, cell with vacuum) on 16 vCPUs, summing to 27 min.", "Our DFT code, r²SCAN single point (26 atoms, 630 k-points): 6 s on one H100 GPU.", "Together these used 15 vCPU-hours and 23 s of an H100.", "These runs were for 8 cuts of its faces together."]}}